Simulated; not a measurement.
{"formula": "Ba3ZnNb2O9", "space_group": "P-3m1", "property": "Raman spectrum", "method": {"name": "harmonic modes at Γ, from force constants, Born charges and Raman tensors by perturbation theory in r²SCAN, with Placzek's formula for a powder's areas at 532 nm and 300 K, off resonance", "program": "The DFT code, with our own scripts for the modes, their symmetries and their areas", "known_error": "In our tests on 40 insulators, half of 110 measured Raman lines were met within 1.4%, and nine in ten within 7%; the line of largest area was the one that is measured strongest in 8 of 10 crystals (whose spectra we took from memory), and no efficiency was set against a measured one."}, "notes": ["Strongest means of largest area. Widths aren't calculated, and a narrow line may stand taller.", "Only a few kinds of bond are examined in naming a mode's motion, so it may also stretch others.", "The remaining notes are on the crystal's structure and ground state.", "In a wide-gap oxide of Ti, V, Nb, Ta, Mo or W, the gap in r²SCAN is typically 0 to 15% below the measured edge of absorption, by our tests."], "structure": {"cell": {"a": 5.789, "c": 7.11}, "sites": [["Ba", "1a", 0, 0, 0], ["Ba", "2d", "1/3", "2/3", 0.3352], ["Zn", "1b", 0, 0, 0.5], ["Nb", "2d", "1/3", "2/3", 0.8227], ["O", "3e", 0.5, 0, 0], ["O", "6i", 0.1722, 0.8278, 0.6757]], "relaxed_in": "r²SCAN", "starting_structure": "a calculated one from the Materials Project"}, "values": {"lines_allowed_by_symmetry": 9, "strongest_line_cm-1": 785, "strongest_line_percent_of_area": 53, "strongest_line_efficiency_1e-9_per_cm_per_sr": 340, "total_efficiency_1e-9_per_cm_per_sr": 640, "lines": [{"frequency_cm-1": 99, "symmetry": "Eg", "area_percent_of_strongest": 13, "kinetic_energy_and_motion": "Ba 92%"}, {"frequency_cm-1": 102, "symmetry": "A1g", "area_percent_of_strongest": 29, "kinetic_energy_and_motion": "Ba 94%"}, {"frequency_cm-1": 166, "symmetry": "Eg", "area_percent_of_strongest": 3, "kinetic_energy_and_motion": "O 71%, Nb 23%"}, {"frequency_cm-1": 267, "symmetry": "A1g", "area_percent_of_strongest": 2, "kinetic_energy_and_motion": "Nb 74%, O 21%"}, {"frequency_cm-1": 288, "symmetry": "Eg", "area_percent_of_strongest": 4, "kinetic_energy_and_motion": "O 50%, Nb 49%"}, {"frequency_cm-1": 374, "symmetry": "Eg", "area_percent_of_strongest": 26, "kinetic_energy_and_motion": "O 89%"}, {"frequency_cm-1": 427, "symmetry": "A1g", "area_percent_of_strongest": 7, "kinetic_energy_and_motion": "O 85%"}, {"frequency_cm-1": 526, "symmetry": "Eg", "area_percent_of_strongest": 3, "kinetic_energy_and_motion": "O 88%; stretches Nb–O"}, {"frequency_cm-1": 785, "symmetry": "A1g", "area_percent_of_strongest": 100, "kinetic_energy_and_motion": "O 94%; stretches Nb–O"}], "optical_modes_by_where_symmetry_allows_them": {"Raman": "4A1g + 5Eg", "infrared": "7A2u + 9Eu", "neither Raman nor infrared": "2A1u + A2g"}, "mean_electronic_permittivity": 4.72}, "ground_state": {"method": "r²SCAN", "program": "dft", "energy_above_hull_meV_per_atom": 0, "magnetic_order": "none"}, "notes_on_the_results": {"notes": ["In the vibration at 785 cm⁻¹, with the largest move of an atom taken as 0.1 Å, the first-order changes of length include −0.01 to +0.11 Å for Nb–O (1.92 to 2.09 Å long, and changing most at 1.92) and −0.10 Å for Zn–O (2.13 Å long).", "For the three strongest lines, the sites with at least 15% of the kinetic energy are: O2 (94%) in the A1g line at 785 cm⁻¹; Ba2 (94%) in the A1g line at 102 cm⁻¹; O2 (89%) in the Eg line at 374 cm⁻¹. An element's sites are numbered in the structure's order.", "A separate calculation of its harmonic spectrum, by frozen waves, found no imaginary mode at its own wavevectors."]}, "run_times": {"this_property": ["r²SCAN DFPT Γ-point phonons, permittivity and Born charges with their ground state (15 atoms, 4×4×4 k-mesh, further k-points of its own for the field's response): 24 s on 16 vCPUs (AMD EPYC).", "r²SCAN DFPT Raman tensors and χ⁽²⁾ with their ground state (15 atoms, 3×3×3 k-mesh, 48-point k-mesh for the density and further k-points of its own for the field's response): 55 s on 16 vCPUs (AMD EPYC).", "Together these used 21 vCPU-minutes."]}}